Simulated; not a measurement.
{"formula": "Y3Pd4", "space_group": "R-3", "property": "Bader charges", "method": {"name": "r²SCAN, with Bader's analysis of the density", "program": "our DFT code", "known_error": "In our tests on over 100 crystals, our DFT code's and VASP's mean charges of an element differed by 0.01 e in the median, and by about 0.3 e at most, in perchlorates, where our DFT code's match a calculation with all the electrons."}, "notes": ["Sites are numbered by element in the order of the structure's list, and are given only where an element's atoms differ by 0.05 e or more.", "A Bader charge is not an oxidation state: in a salt it's usually smaller, and in an alloy it also counts how the atoms share the space.", "Our own script averages the atoms' charges, and gives any maximum of the density on a bond between two like atoms of a non-metal or metalloid to those atoms.", "Electrons between the atoms, as in an electride, count as an atom's unless the density has a maximum there."], "values": {"mean_charges_e": {"Y": 1.71, "Pd": -1.28}, "charges_of_unlike_sites_e": {"Pd1": -1.27, "Pd2": -1.09, "Pd3": -1.32}, "mean_basin_volumes_Å3": {"Y": 15.0, "Pd": 24.7}}, "structure": {"cell": {"a": 13.205, "c": 5.725}, "sites": [["Y", "18f", 0.0406, 0.21, 0.2368], ["Pd", "3a", 0, 0, 0], ["Pd", "3b", 0, 0, 0.5], ["Pd", "18f", 0.0523, 0.2707, 0.7216]], "relaxed_in": "r²SCAN", "starting_structure": "a calculated one from the Materials Project"}, "ground_state": {"method": "r²SCAN", "program": "our DFT code", "energy_above_hull_meV_per_atom": 0, "magnetic_order": "none"}, "run_times": {"this_property": ["Our DFT code, r²SCAN single point with Bader charges (14 atoms, 320 k-points): 15 s on 16 vCPUs (AMD EPYC)."]}}